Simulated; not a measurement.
{"formula": "K2Au2ThTe4", "space_group": "C2/m", "property": "effective masses", "method": {"name": "r²SCAN+rVV10 without spin–orbit coupling or phonons, as the bare bands' conductivity masses, averaged over each edge's carriers at 300 K", "program": "The DFT code and BoltzTraP2 26.3.1", "known_error": "We have no test on the bands of thorium, whose masses depend strongly on the functional."}, "notes": ["A carrier's mass is the harmonic mean over directions.", "The distance to the next band is the least at one k-point, among the states within 0.1 eV of the edge.", "In reality an actinide's 5f bands are much changed by spin–orbit coupling and by correlation, which are left out, so the figures for any edge that is made of them are only a rough guide.", "The remaining notes are on the crystal's structure and ground state.", "Without spin–orbit coupling, a narrow gap in r²SCAN+rVV10 of a compound of Sb, Te, Hg or Tl can be too wide as well as too narrow."], "caution": "The crystal's structure or ground state is in some doubt; see the notes after the results.", "structure": {"cell": {"a": 16.425, "b": 4.518, "c": 8.358, "beta": 110.09}, "sites": [["K", "4i", 0.1363, 0, 0.5879], ["Au", "4i", 0.343, 0, 0.9885], ["Th", "2a", 0, 0, 0], ["Te", "4i", 0.2024, 0, 0.2042], ["Te", "4i", 0.4914, 0, 0.2612]], "relaxed_in": "r²SCAN+rVV10", "starting_structure": "a calculated one from the Alexandria database"}, "values": {"electron_mass_mₑ": 0.46, "electron_masses_by_direction_mₑ": {"at 2° from c": 0.34, "along b": 0.37, "at 2° from the normal to the bc plane": 1.1}, "electron_density_of_states_mass_mₑ": 0.49, "effective_density_of_conduction_states_at_300_K_per_cm3": 8.5e+18, "conduction_bottom_at": "Γ", "distance_to_the_next_conduction_band_eV": 0.56, "hole_mass_mₑ": 0.44, "hole_masses_by_direction_mₑ": {"along b": 0.17, "at 4° from a": 1.2, "at 4° from the normal to the ab plane": 14}, "hole_density_of_states_mass_mₑ": 1.1, "effective_density_of_valence_states_at_300_K_per_cm3": 2.9e+19, "valence_top_at": "Γ", "distance_to_the_next_valence_band_eV": 0.39}, "ground_state": {"method": "r²SCAN+rVV10", "program": "dft", "energy_above_hull_meV_per_atom": 27, "magnetic_order": "none"}, "notes_on_the_results": {"notes": ["The remaining notes are on the crystal's structure and ground state.", "The crystal's relaxation moved far from the starting structure."]}, "run_times": {"this_property": ["r²SCAN+rVV10 single point with band energies, 6 runs (9 atoms, 80 k-points): from 14 s (bands at 142 k-points) to 27 s (bands at 242 k-points) on 16 vCPUs (Intel Xeon), summing to 1.9 min.", "BoltzTraP2, band interpolation and Boltzmann transport (9 atoms, 3 bands, 666 irreducible k-points): 21 s on 4 vCPUs (AMD EPYC).", "Together these used 32 vCPU-minutes."]}}